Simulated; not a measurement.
{"formula": "NiP4", "space_group": "C2/m", "property": "relaxed structure and formation energy", "method": {"name": "r²SCAN", "program": "dft", "known_error": "On compounds other than oxides and halides in our tests, it missed measured formation enthalpies by 0.06 eV per atom and volumes by 1.6% on average. Its competing phases and elements may have used any of our builds. Put on one zero, their energies agreed within 0.13 meV per atom in nine of ten, but about one magnetic run in fifty ended in another state."}, "notes": ["A learned potential took the relaxation's first steps, and DFT finished it. No distortion of lower symmetry was looked for, except any that an order of spins or orbitals brings, so the crystal may be unstable against one.", "The hull is built from a list of measured and predicted phases of these elements, in the same method. Most of those were relaxed by a learned potential and then loosely by DFT, which in a few left the potential's cell as it was.", "In our tests the cohesive energies of 22 transition metals missed by 0.4 eV per atom on average, and a compound carries its elements' errors in proportion.", "The states at the Fermi level are averaged over about 0.1 eV.", "A label such as P1 counts that element's sites, in the structure's order.", "The formation energy is relative to ferromagnetic fcc Ni and black P (measured enthalpies usually start from red P or else from white P, which lies higher)."], "values": {"formation_energy_eV_per_atom": -0.179, "energy_above_hull_meV_per_atom": 88, "cohesive_energy_eV_per_atom": 3.82, "band_gap_eV": 0.0, "states_at_fermi_level_per_eV_per_atom": 0.52, "unenhanced_sommerfeld_coefficient_mJ_per_K2_per_mol_of_atoms": 1.22, "density_g_per_cm3": 3.91, "volume_Å3_per_atom": 15.51, "magnetic_order": "none", "dimensions_of_bonding": 3, "is_polar": false, "nearest_neighbours_Å": {"P–P": 2.2, "Ni–P": 2.24}, "neighbours": {"Ni": "6 P (2 at 2.24 and 4 at 2.37 Å) [NiP₆ octahedron, angles 80 to 100°]", "P1": "3 P (1 at 2.21 and 2 at 2.28 Å) and 1 Ni at 2.24 Å", "P2": "2 P at 2.20 and 2.21 Å and 2 Ni at 2.37 Å"}, "shortest_distances_of_other_pairs_Å": {"Ni–Ni": 3.62}, "lowest_mixture_of_other_formulas": [{"formula": "NiP3", "space_group": "Im-3", "share_of_atoms": 0.8, "formation_energy_eV_per_atom": -0.333, "structure_is_from": "the Materials Project"}, {"formula": "P", "share_of_atoms": 0.2}], "energy_above_that_mixture_meV_per_atom": 88}, "structure": {"cell": {"a": 9.691, "b": 3.616, "c": 4.724, "beta": 110.44}, "sites": [["Ni", "2a", 0, 0, 0], ["P", "4i", 0.2279, 0, 0.3435], ["P", "4i", 0.4373, 0, 0.2553]], "relaxed_in": "r²SCAN", "before_relaxation": {"source": "a calculated one from the Alexandria database", "space_group": "C2/m", "cell": {"a": 9.727, "b": 3.625, "c": 4.745, "beta": 110.13}, "sites": [["Ni", "2a", 0, 0, 0], ["P", "4i", 0.2279, 0, 0.3429], ["P", "4i", 0.4385, 0, 0.2548]]}}, "notes_on_the_results": {"notes": ["Through its 6 P, Ni shares edges with 2 Ni.", "Another structure of this formula, one from Alexandria in space group P2_1/c, lies 45 meV per atom below the crystal. That structure has a formation energy of −0.224 eV per atom and 15.1 Å³ per atom, and is listed with 10 atoms in its primitive cell. On its own mesh of k-points, that structure's gap is zero in r²SCAN.", "The relaxed crystal is itself among the listed phases, one built by analogy with a form of MnP₄.", "No lower state came from starting with parallel or opposed spins."]}, "run_times": {"relaxation_and_ground_state": ["The learned potential PET-OMat, first guess at the structure, which DFT may not use (5 atoms): 8 s on 4 vCPUs (AMD EPYC).", "r²SCAN single point, 9 runs (5 atoms): from 4 s (480 k-points, light settings) to 21 s (420 k-points, spin-polarised, light settings) on 4 vCPUs, summing to 96 s.", "r²SCAN single point, 4 runs (10 atoms, spin-polarised, light settings): from 8 s to 11 s (both of those: 240 k-points) on 16 vCPUs (Intel Xeon), summing to 39 s.", "r²SCAN relaxation, 2 runs (5 atoms): 13 s (1,296 k-points, 5 steps) and 15 s (512 k-points, 14 steps) on 16 vCPUs (Intel Xeon).", "r²SCAN single point with band energies (5 atoms, 675 k-points, bands at 710 k-points): 7 s on 16 vCPUs (Intel Xeon).", "Together these used 27 vCPU-minutes."]}}